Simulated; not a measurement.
{"formula": "ZnSnAs2", "space_group": "I-42d", "property": "Bader charges", "method": {"name": "r²SCAN+rVV10, with Bader's analysis of the density", "program": "our DFT code", "known_error": "In our tests on over 100 crystals, our DFT code's and VASP's mean charges of an element differed by 0.01 e in the median, and by about 0.3 e at most, in perchlorates, where our DFT code's match a calculation with all the electrons."}, "notes": ["A Bader charge is not an oxidation state: in a salt it's usually smaller, and in an alloy it also counts how the atoms share the space.", "Our own script averages the atoms' charges, and gives any maximum of the density on a bond between two like atoms of a non-metal or metalloid to those atoms.", "The values leave out spin–orbit coupling.", "The remaining notes are on the crystal's structure and ground state.", "The ground state's two gaps alone don't show whether spin–orbit coupling has inverted the bands."], "caution": "The crystal's structure or ground state is in some doubt; see the notes after the results.", "values": {"mean_charges_e": {"Zn": 0.58, "Sn": 0.82, "As": -0.7}, "mean_basin_volumes_Å3": {"Zn": 16.1, "Sn": 24.6, "As": 29.6}}, "structure": {"cell": {"a": 5.84, "c": 11.715}, "sites": [["Zn", "4a", 0, 0, 0], ["Sn", "4b", 0, 0, 0.5], ["As", "8d", 0.2262, 0.25, 0.125]], "relaxed_in": "r²SCAN+rVV10", "starting_structure": "a measured one from the Crystallography Open Database"}, "ground_state": {"method": "r²SCAN+rVV10", "program": "our DFT code", "energy_above_hull_meV_per_atom": 0, "magnetic_order": "none"}, "notes_on_the_results": {"notes": ["The remaining notes are on the crystal's structure and ground state.", "In r²SCAN+rVV10, a gap as narrow as this crystal's is often half the real one, or less."]}, "run_times": {"this_property": ["Our DFT code, r²SCAN+rVV10 single point with Bader charges (8 atoms, 200 k-points): 16 s on 4 vCPUs (AMD EPYC)."]}}